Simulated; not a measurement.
{"formula": "Na2FeAlSi4O12", "space_group": "C2", "property": "band gap", "method": {"name": "HSE06, without phonons or spin–orbit coupling", "program": "dft", "known_error": "In our tests on 44 magnetic insulators of 3d metals, HSE06 missed the measured gap, mostly an edge of absorption, by 0.7 eV on average, and was usually too wide."}, "notes": ["Whether the gap is direct is judged in the zone of the magnetic cell, which is twice as large as the crystal's primitive cell and folds its bands.", "Excitations within a partly filled d shell can absorb light far below this gap.", "The remaining notes are on the crystal's structure and ground state.", "r²SCAN+U can choose the wrong magnetic order, or give one to a crystal that really has none."], "structure": {"cell": {"a": 9.547, "b": 8.676, "c": 5.275, "beta": 107.69}, "sites": [["Na", "2a", 0, 0, 0], ["Na", "2b", 0, 0.5987, 0.5], ["Fe", "2a", 0, 0.3961, 0], ["Al", "2b", 0, 0.2011, 0.5], ["Si", "4c", 0.2077, 0.891, 0.5142], ["Si", "4c", 0.211, 0.7084, 0.0212], ["O", "4c", 0.11, 0.2179, 0.8687], ["O", "4c", 0.1133, 0.3734, 0.3969], ["O", "4c", 0.136, 0.0584, 0.4504], ["O", "4c", 0.1442, 0.5392, 0.952], ["O", "4c", 0.1436, 0.7904, 0.2378], ["O", "4c", 0.1507, 0.8061, 0.7422]], "relaxed_in": "r²SCAN+U (U = 2.5 eV on Fe)", "starting_structure": "a calculated one from the Materials Project"}, "values": {"band_gap_eV": 4.33, "gap_type": "direct", "least_direct_gap_eV": 4.33, "sizes_of_the_largest_moments_within_atomic_spheres_μB": {"Fe": 4.02, "O": 0.11}}, "ground_state": {"method": "r²SCAN+U", "program": "dft", "energy_above_hull_meV_per_atom": 1, "band_gap_eV": 3.19, "magnetic_order": "antiferromagnetic"}, "run_times": {"this_property": ["HSE06 single point with band energies (40 atoms, 16 k-points, bands at 5 k-points, spin-polarised): 79 s on 16 vCPUs (AMD EPYC)."]}}